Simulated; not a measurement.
{"formula": "BaSr2O3", "space_group": "P-3m1", "property": "point defect", "of": {"defect": "La on Sr's site"}, "method": {"name": "r²SCAN supercell at one k-point, searched from several starting structures in PBEsol, corrected for its size, and set against HSE06's band edges", "program": "VASP 6.6.1, with our DFT code for the band edges and the permittivity, and pydefect 0.10.1 for the correction", "known_error": "Twenty donors' levels were 0.15 eV from measured ones on average, but the seven deeper than 0.1 eV were 0.4 off and the worst 1.4; formation energies were 0.5 eV off for Schottky and Frenkel pairs, nearly all in halides, and a like calculation of neutral oxygen vacancies was 0.8 eV off."}, "notes": ["Charges from +1 to −1 were calculated, in a supercell of 54 atoms whose images lie 11.2 Å apart. There, at one mean-value k-point, away from Γ, VASP relaxed ten defect structures with PBEsol, and then, with r²SCAN, the best at each charge that the defect held. A relaxation stops, often at its first step in the second functional, once it is predicted to gain under 4 meV more in the first or 8 meV in the second, and that gain is counted. One that runs out of steps may have up to 50 meV left. The size correction (after Kumagai and Oba) uses a static permittivity of 23 to 25 by axis.", "The remaining notes are on the crystal's structure and ground state.", "The gap in r²SCAN is typically 20 to 30% too narrow, by our tests."], "caution": "Some of these results are doubtful; see the notes after them.", "values": {"host_band_gap_eV": 4.16, "stable_charges": [1, 0], "further_charges_may_be_stable": true, "transition_levels": [{"charges": "+1/0", "above_valence_band_eV": 4.14, "below_conduction_band_eV": 0.01, "kind": "shallow donor"}], "formation_energy_with_fermi_level_at_valence_band_top_eV": {"+1": -3.86, "0": 0.28}, "formation_energy_with_fermi_level_in_mid_gap_eV": -1.78, "growth_for_these_energies": {"favours_the_defect": "most", "chemical_potentials_from_elements_at_0_K_eV": {"La": -1.06, "Sr": -0.49}, "in_equilibrium_with": ["the phases into which the crystal would decompose, in its place", "solid BaO from the Materials Project", "solid SrO from the Materials Project", "solid Ba₂O from our own calculations", "solid BaLa₂O₄ from the Materials Project"]}}, "structure": {"cell": {"a": 3.731, "c": 9.195}, "sites": [["Ba", "1a", 0, 0, 0], ["Sr", "2d", "1/3", "2/3", 0.3404], ["O", "1b", 0, 0, 0.5], ["O", "2d", "1/3", "2/3", 0.8189]], "relaxed_in": "r²SCAN", "starting_structure": "a calculated one from the Open Quantum Materials Database"}, "ground_state": {"method": "r²SCAN", "program": "our DFT code", "energy_above_hull_meV_per_atom": 20, "magnetic_order": "none"}, "notes_on_the_results": {"notes": ["Aligned by the mean electrostatic potential, HSE06's valence-band top lies 0.74 eV below r²SCAN's, and its conduction-band bottom 0.32 eV above r²SCAN's, whose gap is 3.09 eV with the supercell's settings. Unless it is said below, a deep level stays put while those edges move, so its depth changes by that edge's shift.", "The level (+1/0) is shallow: no deeper state of its electron was found by a search that began in PBEsol, and a hydrogen-like model with a calculated band mass of 0.53 free-electron masses binds it by roughly 0.012 eV.", "At a charge of +1, it has 6 O at 2.47 to 2.50 Å, where Sr had 6 O at 2.61 Å.", "These energies put the crystal 20 meV per atom above its competing phases of other formulas, which is within the functional's error, so it is taken as level with them, which narrows the chemical potentials' range or fixes them.", "Where La has a partly filled d or f shell, its levels are less sure, since r²SCAN misplaces such a shell. At a charge of −1 the extra electrons spread widely from each of the search's usual starting structures that settled in PBEsol, whose conduction band lies too low. So four distorted starting structures were relaxed again at a k-point where that band lies 0.46 eV higher. None gave a settled structure with those electrons localised in the gap. A DX centre isn't ruled out.", "O₂ is taken as no richer than at 1000 K and 1 bar, and all else is at 0 K. With the Fermi level less than 3.86 eV above the valence-band top its energy is below zero, so it would form until it had pushed the Fermi level back.", "Only the nearest neighbours are listed, so longer bonds may be left out. HSE06 often makes so wide a gap too narrow, by a few tenths of an eV or, in the widest, by over 2 eV, so levels may lie further from one edge or both than is given, and one just inside the true gap may be missed. The edges' error also passes into the formation energies of charged states, and of those with a shallow or localised carrier."]}, "run_times": {"this_property": ["Our DFT code, r²SCAN single point (6 atoms, 72 k-points): 3 s on 4 vCPUs (Intel Xeon 6975P-C).", "Our DFT code, HSE06 single point with band energies (6 atoms, 50 k-points, bands at 1 k-point): 14 s on 16 vCPUs (AMD EPYC).", "Our DFT code, r²SCAN single point with band energies (6 atoms, 243 k-points, bands at 4 k-points): 5 s on 4 vCPUs (Intel Xeon 6975P-C).", "Our DFT code, r²SCAN DFPT Γ-point phonons, permittivity and Born charges with their ground state (6 atoms, 72 k-points, further k-points of its own for the field's response): 23 s on 4 vCPUs (Intel Xeon Platinum 8488C).", "pydefect, finite-size charge corrections, 9 runs: 2 s each on 4 vCPUs (AMD EPYC), summing to 18 s.", "Its runs, timed or not, include those on the perfect crystal, and any on an element, but not those behind its hull of competing phases."]}}